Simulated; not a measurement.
{"formula": "Ti4Nb3Sn", "space_group": "P4/mmm", "property": "optical response and colour of a metal", "method": {"name": "r²SCAN", "program": "dft", "known_error": "In our tests on 21 metals, its reflectance near 633 nm missed the measured one by 4 percentage points in the median, but by 19 to 28 in copper, TiN and AuAl₂, and in an earlier test by 38 in VN."}, "notes": ["The spectrum is that of independent particles, without local fields or spin–orbit coupling. The free electrons' damping isn't calculated, but taken as 0.1 eV. The transitions between bands are smeared by 0.1 eV, and their lifetimes, which would smooth peaks and dips, are left out.", "A reflectance is a flat surface's at normal incidence, and the colour is that of its mirror reflection in daylight. They and ε are means over polarisations. The film is free-standing and has that mean ε, and the sunlight is AM1.5G. The sphere is far smaller than the wavelength, and a value for a range is a mean over photon energy.", "These are the figures of the magnetic order that is given, and can change much with that order. The plasma energy and colour can be far off if the moments are false.", "The lowest plasmon is taken as the first energy at which ε₁ rises through zero with an ε₂ under 2, or under 5 if that zero is sharp. The strongest peak of energy loss can lie far higher. Over 8 eV ε₁ often grazes zero, so the plasmon can be many eV wide, and another zero could have counted. Its energy hasn't been tested against measurement.", "The remaining notes are on the crystal's structure and ground state.", "r²SCAN can give a metal moments that are too large, or that the real one lacks, and can choose the wrong order."], "values": {"unscreened_plasma_energy_of_free_electrons_eV": 3.08, "least_unscreened_plasma_energy_over_polarisations_eV": 2.62, "polarisation_of_plasmon_and_onset": "across c", "lowest_plasmon_eV": 18.47, "interband_onset_eV": null, "reflectance_percent": {"450 nm": 49, "550 nm": 54, "633 nm": 58, "650 nm": 59}, "permittivity_at_633_nm": {"ε1": -4.0, "ε2": 20}, "interband_ε2": {"0.5 eV": 91, "0.75 eV": 82, "1 eV": 54, "1.25 eV": 40, "1.5 eV": 35, "2 eV": 20, "3 eV": 16, "5 eV": 11}, "plasmonic_quality_−ε1/ε2_at_633_nm": 0.2, "colour_CIELAB": {"L*": 79, "a*": 2, "b*": 5, "C*": 5}, "sunlight_absorbed_by_an_opaque_piece_percent": 38, "daylight_through_a_10_nm_film_percent": 24, "width_of_hyperbolic_range_eV": 0.0, "absorption_of_a_small_sphere_in_water_um2_per_um3": {"400 to 700 nm": 14, "700 to 1350 nm": 3.9}, "mean_interband_ε2_from_800_to_2500_nm": 59}, "structure": {"cell": {"a": 4.646, "c": 6.62}, "sites": [["Ti", "4i", 0, 0.5, 0.2386], ["Nb", "1a", 0, 0, 0], ["Nb", "1b", 0, 0, 0.5], ["Nb", "1c", 0.5, 0.5, 0], ["Sn", "1d", 0.5, 0.5, 0.5]], "relaxed_in": "r²SCAN", "starting_structure": "a calculated one from the Alexandria database"}, "ground_state": {"method": "r²SCAN", "program": "dft", "energy_above_hull_meV_per_atom": 49, "magnetic_order": "antiferromagnetic"}, "notes_on_the_results": {"notes": ["The free electrons' plasma energy is 3.08 eV (3.3 across c and 2.6 along c). The plasmon is given for light polarised across c, where the crystal conducts best. That polarisation's ε₁ first rises through zero at 0.53 eV, but with an ε₂ of 89 that is too damped to count as a plasmon. The lowest zero that is sharp, or has little loss, is the plasmon at 18.47 eV.", "For light polarised across c, the ε₂ of the transitions between bands is already over 1 at 0.3 eV, the lowest energy that is looked at, so no onset is given. A clear window, in which it stays under 1 just above the plasmon, is looked for only where the plasmon lies under 5 eV.", "The absorption of a small sphere of it in water has no strong, clear peak between 0.5 and 5 eV, but rises to 46 μm² per μm³ by 5 eV. The sphere's plasmon needs ε₁ near −3.5 and a small ε₂.", "From 3.35 eV to 4.15 eV, ε₁ is negative for one polarisation and positive for another, and that is the widest of several such stretches. But to count as hyperbolic it has to be larger in size than ε₂ in both, and no such range is 0.05 eV wide. Within that stretch it comes nearest at 3.82 eV, where ε is −1.5 + 17i across c and 1.5 + 17i along c."]}, "run_times": {"this_property": ["r²SCAN single point with independent-particle optics (8 atoms, 640 k-points, 320-point k-mesh for the optics, 130 bands, k·p interpolation between the k-points, spin-polarised): 3.4 min on 4 vCPUs (AMD EPYC)."]}}